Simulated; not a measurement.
{"formula": "MgV4O8", "space_group": "C2", "property": "band gap", "method": {"name": "HSE06, without phonons or spin–orbit coupling", "program": "dft", "known_error": "In our tests on seven magnetic oxides of Ti or V, HSE06's gap was 0.9 to 2.2 eV wider than the measured one."}, "notes": ["Whether the gap is direct is judged in the zone of the magnetic cell, which is twice as large as the crystal's primitive cell and folds its bands.", "HSE06 can hold up moments and open a false gap in a compound that is really a metal, as many with one d electron or a mixed valence are.", "The remaining notes are on the crystal's structure and ground state.", "The crystal's structure is within 0.1 Å of space group Imm2.", "r²SCAN+U can choose the wrong magnetic order, or give one to a crystal that really has none."], "caution": "The crystal's structure or ground state is in some doubt; see the notes after the results.", "values": {"band_gap_eV": 1.95, "gap_type": "indirect", "least_direct_gap_eV": 2.08, "sizes_of_the_largest_moments_within_atomic_spheres_μB": {"V": 1.44}}, "structure": {"cell": {"a": 8.502, "b": 7.995, "c": 5.974, "beta": 134.23}, "sites": [["Mg", "2a", 0, 0, 0], ["V", "4c", 0.0001, 0.3904, 0.7513], ["V", "4c", 0.2424, 0.1174, 0.7447], ["O", "4c", 0.0023, 0.1365, 0.7278], ["O", "4c", 0.0034, 0.6107, 0.2258], ["O", "4c", 0.2076, 0.3811, 0.2069], ["O", "4c", 0.222, 0.369, 0.7202]], "relaxed_in": "r²SCAN+U (U = 1 eV on V)", "starting_structure": "a calculated one from the Materials Project"}, "ground_state": {"method": "r²SCAN+U", "program": "dft", "energy_above_hull_meV_per_atom": 83, "band_gap_eV": 0.74, "magnetic_order": "antiferromagnetic"}, "notes_on_the_results": {"notes": ["The remaining notes are on the crystal's structure and ground state.", "The crystal's relaxation began in space group P1 with 13 atoms in the primitive cell, and ended within 0.03 Å of the higher symmetry of space group C2.", "Another structure of this formula, one from the Materials Project in space group C2/m, lies 16 meV per atom below the crystal."]}, "run_times": {"this_property": ["HSE06 single point with band energies (26 atoms, 24 k-points, bands at 6 k-points, spin-polarised): 2.1 min on 16 vCPUs (AMD EPYC)."]}}